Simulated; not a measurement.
{"formula": "Cs4Rb3AgF8", "space_group": "C2/m", "property": "relaxed structure and formation energy", "method": {"name": "r²SCAN", "program": "dft", "known_error": "On oxides and halides in our tests, it missed measured formation enthalpies by 0.07 eV per atom and volumes by 1% on average. Its competing phases and elements may have used any of our builds. Put on one zero, their energies agreed within 0.13 meV per atom in nine of ten, but about one magnetic run in fifty ended in another state."}, "notes": ["A learned potential took the relaxation's first steps, and DFT finished it. No distortion of lower symmetry was looked for, except any that an order of spins or orbitals brings, so the crystal may be unstable against one.", "The hull is built from a list of measured and predicted phases of these elements, in the same method. Most of those were relaxed by a learned potential and then loosely by DFT, which in a few left the potential's cell as it was.", "In our tests the cohesive energies of 22 transition metals missed by 0.4 eV per atom on average, and a compound carries its elements' errors in proportion.", "A label such as Cs1 counts that element's sites, in the structure's order.", "The formation energy is relative to bcc Cs, bcc Rb, fcc Ag and F₂ molecules.", "Our list of phases has no other structure of this formula, so none was compared.", "r²SCAN puts Cu's and Ag's filled d levels too high, so such a compound's gap is typically 1 to 2 eV too narrow, and can close."], "caution": "Some of these results are doubtful; see the notes after them.", "values": {"formation_energy_eV_per_atom": -2.61, "energy_above_hull_meV_per_atom": 48, "cohesive_energy_eV_per_atom": 3.54, "band_gap_eV": 3.7, "density_g_per_cm3": 4.62, "volume_Å3_per_atom": 23.52, "magnetic_order": "none", "dimensions_of_bonding": 3, "is_polar": false, "nearest_neighbours_Å": {"Ag–F": 2.54, "Rb–F": 2.78, "Cs–F": 2.87}, "neighbours": {"Cs1": "6 F (2 at 2.87 and 4 at 3.15 Å) [CsF₆ octahedron]", "Cs2 and Cs3": "6 F at 2.92 to 2.98 Å [CsF₆ octahedron, angles 78 to 102°]", "Rb1 and Rb2": "6 F at 2.78 to 2.86 Å [RbF₆ octahedron, angles 78 to 102°]", "Ag": "6 F (4 at 2.54 and 2 at 2.94 Å) [AgF₆ octahedron, uneven bonds, angles 87 to 93°]", "F1": "2 Rb at 2.78 Å, 3 Cs (1 at 2.87 and 2 at 2.92 Å) and 1 Ag at 2.94 Å", "F2": "3 Rb (2 at 2.78 and 1 at 2.83 Å) and 3 Cs (2 at 2.92 and 1 at 2.98 Å)", "F3": "1 Ag at 2.54 Å, 2 Rb at 2.80 and 2.86 Å and 3 Cs (1 at 2.93, 1 at 2.98 and 1 at 3.15 Å)"}, "lowest_mixture_of_other_formulas": [{"formula": "CsF", "space_group": "Fm-3m", "share_of_atoms": 0.417, "formation_energy_eV_per_atom": -2.856, "structure_is_from": "the Materials Project"}, {"formula": "RbF", "space_group": "Fm-3m", "share_of_atoms": 0.375, "formation_energy_eV_per_atom": -2.87, "structure_is_from": "the Materials Project"}, {"formula": "Cs2AgF4", "space_group": "Cmce", "share_of_atoms": 0.146, "formation_energy_eV_per_atom": -2.323, "structure_is_from": "the Materials Project"}, {"formula": "Ag2F", "space_group": "P-3m1", "share_of_atoms": 0.062, "formation_energy_eV_per_atom": -0.847, "structure_is_from": "the Materials Project"}], "energy_above_that_mixture_meV_per_atom": 48}, "structure": {"cell": {"a": 14.088, "b": 8.043, "c": 8.063, "beta": 124.55}, "sites": [["Cs", "2a", 0, 0, 0], ["Cs", "2b", 0, 0.5, 0], ["Cs", "4f", 0.25, 0.25, 0.5], ["Rb", "2c", 0, 0, 0.5], ["Rb", "4e", 0.25, 0.25, 0], ["Ag", "2d", 0, 0.5, 0.5], ["F", "4i", 0.2471, 0, 0.2349], ["F", "4i", 0.2436, 0, 0.7561], ["F", "8j", 0.0056, 0.2714, 0.7231]], "relaxed_in": "r²SCAN", "before_relaxation": {"source": "a calculated one from the Alexandria database", "space_group": "C2/m", "cell": {"a": 14.479, "b": 8.145, "c": 8.192, "beta": 124.22}, "sites": [["Cs", "2a", 0, 0, 0], ["Cs", "2b", 0, 0.5, 0], ["Cs", "4f", 0.25, 0.25, 0.5], ["Rb", "2c", 0, 0, 0.5], ["Rb", "4e", 0.25, 0.25, 0], ["Ag", "2d", 0, 0.5, 0.5], ["F", "4i", 0.2375, 0, 0.2261], ["F", "4i", 0.2447, 0, 0.7559], ["F", "8j", 0.0043, 0.2724, 0.722]]}}, "notes_on_the_results": {"notes": ["No moments survive from a start with parallel spins.", "Whether the band gap is direct is left open, since the calculated cell is nearly 4 copies of a smaller one, whose bands it folds together."]}, "run_times": {"relaxation_and_ground_state": ["The learned potential PET-MAD, first guess at the structure, which DFT may not use (16 atoms): 9 s on 4 vCPUs (AMD EPYC).", "r²SCAN single point (16 atoms, 3×3×3 k-mesh, spin-polarised): 18 s on 4 vCPUs (Intel Xeon).", "r²SCAN single point (16 atoms, 120 k-points): 10 s on 16 vCPUs (Intel Xeon).", "r²SCAN relaxation (16 atoms, 3×3×3 k-mesh, 4 steps): 12 s on 16 vCPUs (Intel Xeon).", "r²SCAN single point with band energies, 2 runs (16 atoms, 3×3×3 k-mesh): 5 s (bands at 33 k-points) and 8 s (bands at 74 k-points) on 16 vCPUs (Intel Xeon).", "r²SCAN single point with band energies (16 atoms, 3×3×3 k-mesh, bands at 11 k-points): 17 s on 4 vCPUs (Intel Xeon).", "Together these used 12 vCPU-minutes."]}}